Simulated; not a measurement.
{"formula": "Ti2AuIn", "space_group": "P4/mmm", "property": "plasma frequency and Fermi velocity", "method": {"name": "r²SCAN", "program": "The DFT code and BoltzTraP2 26.3.1", "known_error": "In our tests on 28 metals, its plasma frequencies missed the measured ones by 13% in the median and were mostly too high, most of all in the magnets Fe and FeSn, at 1.7 and 2.6 times the measured."}, "notes": ["BoltzTraP2 interpolated the bands from 270 irreducible k-points. The sums over the Fermi surface are at 300 K, without spin–orbit coupling. The plasma frequency is Drude's, unscreened. All electrons are taken to have one mean free path λ, which isn't calculated. Correlations that make electrons heavier are left out.", "These are the figures of the magnetic order that is given, and can change much with that order.", "The remaining notes are on the crystal's structure and ground state.", "r²SCAN can give a metal moments that are too large, or that the real one lacks, and can choose the wrong order."], "caution": "The crystal's structure or ground state is in some doubt; see the notes after the results.", "structure": {"cell": {"a": 4.09, "c": 4.278}, "sites": [["Ti", "2e", 0, 0.5, 0.5], ["Au", "1a", 0, 0, 0], ["In", "1c", 0.5, 0.5, 0]], "relaxed_in": "r²SCAN", "starting_structure": "a calculated one from the Alexandria database"}, "values": {"plasma_frequency_eV": 4.71, "rms_fermi_velocity_1e5_m_per_s": 5.3, "resistivity_times_mean_free_path_1e-16_ohm_m2": 13.1, "lowest_plasma_frequency_eV": 3.61, "highest_plasma_frequency_eV": 5.17, "resistivity_times_mean_free_path_along_best_axis_1e-16_ohm_m2": 11.3, "resistivity_times_mean_free_path_along_worst_axis_1e-16_ohm_m2": 19.0, "spin_polarisation_of_current_percent": -18}, "ground_state": {"method": "r²SCAN", "program": "dft", "energy_above_hull_meV_per_atom": 0, "magnetic_order": "ferromagnetic", "kind_of_order_is_decided_in_this_method": false}, "notes_on_the_results": {"notes": ["The plasma frequency is 5.17 eV in the ab plane and 3.61 along c, with a root mean square of 4.71.", "The resistivity times λ is 11.3 × 10⁻¹⁶ Ω m² in the ab plane and 19.0 along c, with a harmonic mean of 13.1.", "The mean plasma frequency is 3.01 eV for the majority spin and 3.62 eV for the minority spin, which add in squares. In these sums the two spins have 0.36 and 0.18 states per eV and atom, with root-mean-square velocities of 4.13 and 7.12 × 10⁵ m/s. With one relaxation time, the current's spin polarisation is 18%, in favour of the minority spin.", "The remaining notes are on the crystal's structure and ground state.", "The magnetic order is undecided, since the lowest states are too close to rank with confidence."]}, "run_times": {"this_property": ["r²SCAN single point with band energies, 3 runs (4 atoms, 2,880 k-points, spin-polarised): from 9 s (bands at 112 k-points) to 17 s (bands at 320 k-points) on 16 vCPUs (AMD EPYC), summing to 40 s.", "BoltzTraP2, band interpolation and Boltzmann transport, 2 runs (4 atoms, 8 bands): 11 s (270 irreducible k-points) and 12 s (112 irreducible k-points) on 4 vCPUs (AMD EPYC).", "Together these used 12 vCPU-minutes."]}}